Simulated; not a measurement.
{"formula": "C10H4ClNO2S2", "space_group": "Pnma", "property": "electric field gradients and quadrupole couplings", "method": {"name": "r²SCAN+rVV10", "program": "dft", "known_error": "In our tests on 74 crystals, 83 quadrupole couplings of various elements lay typically 10% from the measured ones, and within 25% four times in five, though small ones can be far off."}, "notes": ["The gradients are for atoms at rest. Vzz is the tensor's principal value of largest size. A coupling is the size of eQVzz/h, for the isotope's tabulated quadrupole moment Q (Stone, IAEA, INDC(NDS)-0833, 2021). A site's number counts its element's sites in the structure's order.", "Our tests had no ²H, and no ¹⁴N in a molecule. Where water or a CH₃, NH₃ or NH₄ group turns, a measured coupling is an average, and can be far smaller."], "caution": "Some of these results are doubtful; see the notes after them.", "structure": {"cell": {"a": 19.712, "b": 5.749, "c": 8.286}, "sites": [["C", "4c", 0.0074, 0.25, 0.0596], ["C", "4c", 0.0111, 0.25, 0.3962], ["C", "4c", 0.0692, 0.25, 0.1405], ["C", "4c", 0.0708, 0.25, 0.3083], ["C", "4c", 0.3174, 0.25, 0.1714], ["C", "4c", 0.3202, 0.25, 0.3488], ["C", "4c", 0.3819, 0.25, 0.4358], ["C", "4c", 0.3865, 0.25, 0.0851], ["C", "4c", 0.4469, 0.25, 0.3532], ["C", "4c", 0.4487, 0.25, 0.1832], ["H", "4c", 0.0059, 0.25, 0.9289], ["H", "4c", 0.012, 0.25, 0.527], ["H", "4c", 0.1158, 0.25, 0.0711], ["H", "4c", 0.1186, 0.25, 0.3724], ["O", "4c", 0.2644, 0.25, 0.0966], ["O", "4c", 0.3869, 0.25, 0.9383], ["N", "4c", 0.3772, 0.25, 0.5953], ["S", "4c", 0.2491, 0.25, 0.4589], ["S", "4c", 0.3028, 0.25, 0.6713], ["Cl", "4c", 0.148, 0.25, 0.7265]], "relaxed_in": "r²SCAN+rVV10", "starting_structure": "a measured one from the Crystallography Open Database"}, "values": {"sites": {"C1": {"Vzz_1e21_V_per_m2": 3.29, "asymmetry": 0.18}, "C2": {"Vzz_1e21_V_per_m2": 3.61, "asymmetry": 0.16}, "C3": {"Vzz_1e21_V_per_m2": 3.5, "asymmetry": 0.05}, "C4": {"Vzz_1e21_V_per_m2": 3.46, "asymmetry": 0.01}, "C5": {"Vzz_1e21_V_per_m2": 4.36, "asymmetry": 0.24}, "C6": {"Vzz_1e21_V_per_m2": -2.6, "asymmetry": 0.98}, "C7": {"Vzz_1e21_V_per_m2": -2.28, "asymmetry": 0.91}, "C8": {"Vzz_1e21_V_per_m2": 4.46, "asymmetry": 0.18}, "C9": {"Vzz_1e21_V_per_m2": 2.03, "asymmetry": 0.83}, "C10": {"Vzz_1e21_V_per_m2": 2.19, "asymmetry": 0.51}, "H1": {"Vzz_1e21_V_per_m2": 2.82, "asymmetry": 0.04, "isotope": "2H", "quadrupole_coupling_size_MHz": 0.195, "highest_NQR_line_MHz": 0.148}, "H2": {"Vzz_1e21_V_per_m2": 2.82, "asymmetry": 0.03, "isotope": "2H", "quadrupole_coupling_size_MHz": 0.195, "highest_NQR_line_MHz": 0.148}, "H3": {"Vzz_1e21_V_per_m2": 2.79, "asymmetry": 0.03, "isotope": "2H", "quadrupole_coupling_size_MHz": 0.193, "highest_NQR_line_MHz": 0.146}, "H4": {"Vzz_1e21_V_per_m2": 2.93, "asymmetry": 0.05, "isotope": "2H", "quadrupole_coupling_size_MHz": 0.203, "highest_NQR_line_MHz": 0.154}, "O1": {"Vzz_1e21_V_per_m2": -17.0, "asymmetry": 0.3, "isotope": "17O", "quadrupole_coupling_size_MHz": 10.5, "highest_NQR_line_MHz": 3.11}, "O2": {"Vzz_1e21_V_per_m2": -17.2, "asymmetry": 0.32, "isotope": "17O", "quadrupole_coupling_size_MHz": 10.6, "highest_NQR_line_MHz": 3.13}, "N": {"Vzz_1e21_V_per_m2": -8.81, "asymmetry": 0.01, "isotope": "14N", "quadrupole_coupling_size_MHz": 4.36, "highest_NQR_line_MHz": 3.27}, "S1": {"Vzz_1e21_V_per_m2": 12.7, "asymmetry": 0.01, "isotope": "33S", "quadrupole_coupling_size_MHz": 21.4, "highest_NQR_line_MHz": 10.7}, "S2": {"Vzz_1e21_V_per_m2": 21.1, "asymmetry": 0.42, "isotope": "33S", "quadrupole_coupling_size_MHz": 35.5, "highest_NQR_line_MHz": 18.2}, "Cl": {"Vzz_1e21_V_per_m2": 6.51, "asymmetry": 0.54, "Vzz_axis": "along b", "isotope": "35Cl", "quadrupole_coupling_size_MHz": 12.9, "highest_NQR_line_MHz": 6.74}}}, "ground_state": {"method": "r²SCAN+rVV10", "program": "dft", "energy_above_hull_meV_per_atom": 330, "magnetic_order": "none"}, "notes_on_the_results": {"notes": ["By Löwdin's projections, Cl's p orbital along the axis of Vzz holds 1.79 electrons, and the two across it 1.91 each on average. These counts move charge from anions to cations, so they compare only between sites with like neighbours, and to about 0.03 electron. In our tests an imbalance of under 0.2 electron followed the gradient poorly.", "Where the asymmetry is near 1, Vzz's sign and axis say little.", "The remaining notes are on the crystal's structure and ground state.", "In our tests on crystals of molecules, so narrow a gap in r²SCAN+rVV10 was typically 25 to 40% narrower than HSE06's, which may itself be too narrow."]}, "run_times": {"this_property": ["r²SCAN+rVV10 single point with electric field gradients (80 atoms, 48 k-points): 43 s on 16 vCPUs (Intel Xeon).", "r²SCAN+rVV10 single point (80 atoms, 48 k-points): 68 s on 16 vCPUs (Intel Xeon).", "Together these used 30 vCPU-minutes."]}}